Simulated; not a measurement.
{"material": "amorphous Al₆₉Hf₂₅Si₆ oxide", "family": "amorphous high-κ oxides", "design": {"base": "Al", "second": "Si", "second_percent": 6, "third": "Hf", "third_percent": 25, "fourth": null, "fourth_percent": 0, "nitrogen": 0}, "nominal_atomic_percent": {"Al": 25.99, "Hf": 9.42, "O": 62.34, "Si": 2.26}, "method": "One cell of this glass, which learned potentials quenched from the melt and DFT then relaxed. One cell's values scatter about the glass's. Springs kept the hot anions from pairing. So fast a quench leaves more disorder than a real glass has, and the composition may really crystallise or unmix. VASP then calculated the cells in r²SCAN+rVV10 at one k-point, without spin. A cell counts as relaxed if no force is over 0.15 eV/Å. A learned potential proposes how the ions follow a strain or a field, and directions in which it slides are pinned. That can leave one cell's modulus a fifth too high. The moduli are Voigt's averages, an upper bound. Neighbours are counted within 1.32 times the cation's usual distance to its three nearest anions, and their means are over the cations. The mean bond length averages each kind of bond's median. The formation energy is from the elements' crystals and molecules, whose runs had their own cutoff and k-meshes, with no correction. The electrons' responses are plain r²SCAN's. The spectrum is of independent electrons on a finer mesh, with the empty bands raised by HSE06's shift. Tauc's line is fitted where α is 30,000 to 200,000 per cm, and no gap is given where it ends well below the cells' lowest transitions. The index is at 633 nm, from ε∞ in a finite field, with that spectrum's dispersion.", "check_against_measurements": {"summary": "Against measurements on dense films and bulk glasses of oxides and oxynitrides, this method's mean error, and its root-mean-square error in a change, were: density 1% low and 5% (45 cases); Young's modulus 18% low and 21% (29 cases); index 1% high and 3% (34 cases); dielectric constant κ 3% low and 37% (76 cases); Tauc gap 13% low and 23% (31 cases, and 1 with no value). Over amorphous materials of all sorts, they were 1% high and 2% for 50 bond lengths, and 1% high and 13% for 53 coordination numbers. No formation energy or thermal conductivity was compared.", "properties": {"density": {"bar": "met", "least_change_taken_as_resolved": "12%"}, "Young's modulus": {"bar": "missed, with an error in a change of 21% (23% among films), against a bar of 11% and 64% for predicting no change", "least_change_taken_as_resolved": "26%"}, "refractive index": {"bar": "missed, with an error in a change of 4.1% among films, against a bar of 3.5% and 19% for predicting no change", "least_change_taken_as_resolved": "7%"}, "dielectric constant κ": {"bar": "missed, with an error in a change of 37% (45% among films), against a bar of 15% and 90% for predicting no change", "least_change_taken_as_resolved": "57%"}, "Tauc gap": {"bar": "missed, with an error in a change of 23%, against a bar of 9% and 39% for predicting no change", "least_change_taken_as_resolved": "26%"}, "mean bond length": {"bar": "missed, with an error in a change of 2.7% among films, against a bar of 2% and 22% for predicting no change", "least_change_taken_as_resolved": "4%"}, "mean coordination number": {"bar": "missed, with an error in a change of 13% (15% among films), against a bar of 10% and 69% for predicting no change", "least_change_taken_as_resolved": "17%"}}}, "atoms_in_the_cell": {"Al": 26, "Hf": 9, "O": 61, "Si": 2}, "density_g_per_cm3": 5.108, "youngs_modulus_gpa": 156.937, "mean_coordination": 5.081, "mean_bond_length_angstrom": 1.901, "formation_energy_ev_per_atom": -3.344, "bulk_modulus_gpa": 121.437, "shear_modulus_gpa": 61.083, "failures": [], "structure_from_the_learned_potential": {"cubic_cell_side_angstrom": 10.29, "positions_angstrom": {"Al": [[3.218, 6.399, 4.506], [1.344, 9.005, 4.774], [1.533, 2.733, 8.304], [6.448, 7.164, 4.505], [2.291, 6.754, 9.803], [8.906, 3.409, 8.132], [7.461, 5.699, 8.983], [7.41, 9.86, 5.755], [9.293, 3.745, 2.852], [2.346, 0.995, 10.222], [4.327, 9.863, 2.023], [7.951, 6.045, 2.702], [0.48, 6.018, 4.619], [4.327, 9.291, 5.069], [5.848, 5.292, 6.24], [4.42, 2.435, 1.499], [7.9, 8.424, 8.716], [7.255, 3.577, 0.597], [9.2, 8.903, 3.337], [1.243, 5.183, 7.297], [4.856, 6.964, 8.412], [5.45, 4.271, 3.556], [2.772, 1.435, 3.933], [2.642, 3.828, 5.381], [0.924, 0.117, 7.96], [8.54, 4.865, 5.904]], "Hf": [[4.519, 4.056, 9.337], [10.154, 1.762, 5.175], [6.501, 1.133, 9.002], [10.102, 7.804, 7.166], [5.45, 1.924, 6.017], [10.077, 5.632, 0.152], [2.223, 4.406, 2.129], [7.331, 1.016, 2.751], [9.347, 0.529, 0.089]], "O": [[7.304, 6.13, 5.675], [2.779, 2.449, 2.502], [3.67, 4.648, 3.891], [1.122, 9.237, 6.61], [1.341, 6.654, 8.282], [6.537, 7.273, 8.718], [6.266, 4.894, 10.038], [3.131, 8.617, 1.751], [9.059, 3.155, 6.253], [4.141, 0.112, 6.465], [8.831, 10.026, 1.996], [2.472, 3.857, 7.201], [3.945, 6.37, 9.738], [7.935, 7.671, 3.54], [0.691, 8.698, 2.961], [8.241, 8.634, 6.952], [8.933, 10.09, 4.734], [6.21, 5.875, 3.193], [10.02, 5.736, 6.426], [7.657, 9.822, 9.73], [8.943, 6.871, 8.945], [1.162, 10.265, 0.934], [2.039, 5.636, 5.657], [5.717, 2.532, 0.104], [6.028, 8.787, 5.116], [1.72, 6.061, 3.28], [8.996, 2.23, 3.583], [8.59, 4.353, 9.835], [0.243, 4.055, 1.696], [0.308, 4.057, 8.412], [2.915, 2.603, 9.468], [3.996, 4.141, 1.105], [2.961, 8.19, 4.728], [1.117, 7.676, 0.448], [7.796, 4.308, 2.125], [8.451, 1.857, 8.808], [7.652, 4.645, 7.545], [5.084, 10.027, 8.989], [6.779, 0.631, 7.051], [5.68, 2.689, 2.742], [5.374, 2.645, 7.903], [4.856, 6.47, 5.252], [2.562, 10.195, 8.709], [0.898, 1.606, 6.992], [9.992, 9.39, 8.759], [0.725, 1.474, 9.432], [9.238, 5.133, 4.059], [3.811, 0.839, 0.932], [8.041, 1.945, 0.998], [3.949, 0.106, 3.704], [5.944, 3.82, 5.261], [3.605, 2.343, 5.215], [1.79, 5.254, 0.291], [1.162, 3.236, 4.554], [6.626, 0.986, 4.677], [1.371, 0.495, 4.433], [9.077, 6.55, 1.481], [6.04, 10.03, 2.054], [4.924, 5.34, 7.689], [3.901, 8.138, 7.594], [0.094, 7.705, 5.045]], "Si": [[1.533, 8.794, 1.555], [3.935, 9.697, 7.949]]}}, "structure_relaxed_by_dft": {"cubic_cell_side_angstrom": 10.278, "positions_angstrom": {"Al": [[3.217, 6.392, 4.507], [1.343, 8.994, 4.78], [1.525, 2.735, 8.309], [6.438, 7.158, 4.495], [2.294, 6.743, 9.797], [8.887, 3.407, 8.117], [7.452, 5.697, 8.97], [7.402, 9.853, 5.752], [9.274, 3.746, 2.847], [2.349, 0.998, 10.225], [4.342, 9.839, 2.017], [7.918, 6.055, 2.665], [0.48, 6.013, 4.607], [4.324, 9.287, 5.061], [5.863, 5.278, 6.238], [4.412, 2.431, 1.491], [7.894, 8.421, 8.707], [7.236, 3.579, 0.596], [9.194, 8.897, 3.337], [1.245, 5.182, 7.29], [4.85, 6.956, 8.403], [5.442, 4.268, 3.535], [2.773, 1.432, 3.926], [2.64, 3.824, 5.376], [0.914, 0.115, 7.96], [8.535, 4.862, 5.883]], "Hf": [[4.507, 4.07, 9.33], [10.144, 1.75, 5.165], [6.496, 1.133, 8.997], [10.082, 7.792, 7.157], [5.446, 1.929, 6.015], [10.074, 5.61, 0.13], [2.221, 4.396, 2.13], [7.318, 1.027, 2.75], [9.336, 0.527, 0.097]], "O": [[7.307, 6.126, 5.653], [2.765, 2.435, 2.484], [3.663, 4.636, 3.887], [1.115, 9.231, 6.608], [1.334, 6.647, 8.286], [6.529, 7.27, 8.703], [6.257, 4.896, 10.023], [3.145, 8.591, 1.748], [9.049, 3.152, 6.244], [4.138, 0.116, 6.46], [8.836, 10.028, 1.999], [2.466, 3.85, 7.201], [3.944, 6.342, 9.726], [7.929, 7.664, 3.527], [0.694, 8.689, 2.965], [8.223, 8.63, 6.939], [8.935, 10.084, 4.738], [6.186, 5.884, 3.172], [10.012, 5.728, 6.419], [7.646, 9.813, 9.727], [8.934, 6.86, 8.916], [1.176, 10.25, 0.944], [2.036, 5.625, 5.652], [5.705, 2.539, 0.107], [6.021, 8.778, 5.111], [1.719, 6.061, 3.273], [8.984, 2.229, 3.578], [8.57, 4.345, 9.814], [0.237, 4.05, 1.689], [0.3, 4.064, 8.41], [2.91, 2.607, 9.477], [4.006, 4.147, 1.125], [2.962, 8.181, 4.728], [1.119, 7.661, 0.454], [7.772, 4.305, 2.128], [8.443, 1.855, 8.797], [7.632, 4.645, 7.525], [5.081, 10.009, 8.982], [6.773, 0.632, 7.05], [5.675, 2.674, 2.736], [5.368, 2.644, 7.898], [4.855, 6.451, 5.252], [2.557, 10.195, 8.705], [0.885, 1.61, 6.995], [9.967, 9.376, 8.756], [0.724, 1.477, 9.435], [9.234, 5.127, 4.051], [3.823, 0.83, 0.93], [8.026, 1.952, 0.995], [3.955, 0.11, 3.695], [5.946, 3.814, 5.242], [3.604, 2.343, 5.206], [1.797, 5.234, 0.283], [1.164, 3.228, 4.545], [6.62, 0.984, 4.673], [1.382, 0.49, 4.437], [9.037, 6.538, 1.435], [6.052, 9.992, 2.057], [4.924, 5.334, 7.677], [3.875, 8.122, 7.598], [0.092, 7.696, 5.045]], "Si": [[1.543, 8.775, 1.563], [3.925, 9.687, 7.943]]}}, "run_times": ["melt and quench on the learned potential PET-MAD-S 1.6 (with VASP's single points, to correct its pressure), 6 runs (98 to 101 atoms): 7,484 to 10,276 s each on 4 vCPUs (AMD EPYC).", "r²SCAN+rVV10 relaxation in VASP, 6 runs (98 to 101 atoms): 191 to 364 s each on 16 vCPUs (AMD EPYC, Intel Xeon).", "r²SCAN response to a field in VASP, 4 runs (98 to 101 atoms): 1,026 to 1,222 s each on 16 vCPUs (AMD EPYC).", "r²SCAN+rVV10 force constants in VASP, 4 runs (98 to 101 atoms): 420 to 683 s each on 16 vCPUs (AMD EPYC, Intel Xeon).", "r²SCAN+rVV10 elastic constants in VASP, 6 runs (98 to 101 atoms): 625 to 1,049 s each on 16 vCPUs (AMD EPYC, Intel Xeon).", "HSE06 levels in VASP, 4 runs (98 to 101 atoms): 89 to 199 s each on 16 vCPUs (AMD EPYC, Intel Xeon).", "r²SCAN optical spectrum in VASP, 4 runs (98 to 101 atoms): 449 to 706 s each on 16 vCPUs (AMD EPYC, Intel Xeon)."]}